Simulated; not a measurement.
{"formula": "Sr2Bi2O2Se3", "space_group": "C2/m", "property": "lattice thermal conductivity", "of": {"temperature_K": 300}, "method": {"name": "the phonons' Boltzmann equation with three-phonon, four-phonon and isotope scattering, and wave-like tunnelling between branches, on forces from r²SCAN", "program": "The DFT code, phono3py 4.13 and FourPhonon 1.3, with our own scripts for the force constants", "known_error": "In our test of r²SCAN near 300 K on 44 crystals that are bonded in three dimensions, it lay typically 13% above single crystals' measured values and 50% above polycrystals', and one in ten was off by a factor of 2."}, "notes": ["The conductivity is a mean over directions, for the perfect lattice as it is at 0 K, whether or not that survives to this temperature.", "The force constants were fitted to the forces in 158 randomly displaced supercells, with Born charges found by perturbation theory with r²SCAN.", "The strongest bonds set the cubic forces' share, which says little of a loosely held atom.", "The carriers' medians are weighted by the heat that each mode carries, and that of the free path needn't be the product of the other two. These medians follow whichever modes still carry the heat, so more scattering can raise them.", "The carriers' speed along a direction is only its part that way, and the figures that name no direction are of the mean.", "Branches are counted from the lowest at each wavevector.", "The phonons' mesh has 1,050 wavevectors, and a listed mode's share of the heat is that of all its equivalent wavevectors together. The modes nearest Γ also stand for the longer waves that the mesh misses, so their shares, and those of the lowest frequencies, depend on the mesh.", "Tunnelling between branches is in the conductivity, and is left out of the shares of the heat and of the medians.", "The grains' walls are taken to scatter every phonon. The values by axis within one grain have the bulk crystal's tunnelling.", "An element's sites are numbered in the order in which the structure lists them.", "Wavevectors q are in the reciprocal axes of the conventional cell.", "The vibrations are calculated without spin–orbit coupling, which can shift them with such heavy atoms.", "The remaining notes are on the crystal's structure and ground state.", "Without spin–orbit coupling, the gap in r²SCAN of a compound of Pb, Bi or Po can be far wider than the real one, as it is in PbTe and Bi₂Te₃.", "With spin–orbit coupling a gap in r²SCAN is usually too narrow, so it needn't be nearer the real one than the gap without."], "structure": {"cell": {"a": 13.566, "b": 4.101, "c": 9.581, "beta": 123.17}, "sites": [["Sr", "4i", 0.1069, 0, 0.3977], ["Bi", "4i", 0.3086, 0, 0.8624], ["O", "4i", 0.3126, 0, 0.6479], ["Se", "2a", 0, 0, 0], ["Se", "4i", 0.3714, 0, 0.2858]], "relaxed_in": "r²SCAN", "starting_structure": "a measured one from the Crystallography Open Database"}, "values": {"conductivity_W_per_m_K": 1.4, "conductivity_by_axis_W_per_m_K": {"a": 0.92, "b": 2.4, "c": 0.87}, "principal_conductivities_W_per_m_K": [0.83, 1.1, 2.4], "isotopically_pure_conductivity_W_per_m_K": 1.5, "conductivity_in_100_nm_grains_W_per_m_K": 1.2, "conductivity_by_axis_within_one_100_nm_grain_W_per_m_K": {"a": 0.73, "b": 2.1, "c": 0.7}, "frequency_below_which_heat_is_carried_in_100_nm_grains_cm-1": {"50%": 50, "90%": 326}, "percent_of_heat_by_the_lowest_three_branches_in_100_nm_grains": 53, "lattice_thermal_diffusivity_mm2_per_s": 0.93, "isochoric_heat_capacity_MJ_per_m3_K": 1.55, "heat_carriers": {"median_free_path_nm": 8.6, "median_speed_km_per_s": 1.6, "median_lifetime_ps": 5.6, "percent_of_heat_capacity_that_carries_half_the_heat": 2.6}, "heat_carriers_along_the_best_direction": {"median_speed_km_per_s": 1.3, "median_lifetime_ps": 3.8, "percent_of_heat_capacity_that_carries_half_the_heat": 3.5}, "heat_carriers_along_the_worst_direction": {"median_speed_km_per_s": 1.1, "median_lifetime_ps": 10, "percent_of_heat_capacity_that_carries_half_the_heat": 0.45}, "frequency_below_which_heat_is_carried_cm-1": {"50%": 42, "90%": 318}, "percent_of_heat_by_frequency_cm-1": {"0 to 100": 75, "100 to 200": 13, "200 to 300": 0, "300 to 400": 6, "400 to 500": 0, "500 to 600": 5}, "percent_of_heat_by_branch": {"1": 19, "2": 20, "3": 20, "4": 2, "5": 2, "6": 1, "7 to 27": 35}, "modes_that_carry_the_most_heat": [{"branch": 3, "at": "q = (0, 1/15, 0)", "equivalent_wavevectors": 2, "frequency_cm-1": 20, "speed_km_per_s": 3.7, "lifetime_ps": 25, "percent_of_heat": 1.8}, {"branch": 3, "at": "q = (1/5, 0, −1/7)", "equivalent_wavevectors": 2, "frequency_cm-1": 17, "speed_km_per_s": 2.9, "lifetime_ps": 36, "percent_of_heat": 1.6}, {"branch": 3, "at": "q = (0, 0, 1/7)", "equivalent_wavevectors": 2, "frequency_cm-1": 21, "speed_km_per_s": 3.5, "lifetime_ps": 25, "percent_of_heat": 1.6}, {"branch": 2, "at": "q = (1/5, 0, 0)", "equivalent_wavevectors": 2, "frequency_cm-1": 10, "speed_km_per_s": 1.9, "lifetime_ps": 78, "percent_of_heat": 1.4}, {"branch": 3, "at": "q = (1/5, 0, 0)", "equivalent_wavevectors": 2, "frequency_cm-1": 21, "speed_km_per_s": 3.6, "lifetime_ps": 20, "percent_of_heat": 1.4}, {"branch": 2, "at": "q = (1/5, 1/15, 0)", "equivalent_wavevectors": 4, "frequency_cm-1": 16, "speed_km_per_s": 1.9, "lifetime_ps": 41, "percent_of_heat": 1.4}, {"branch": 3, "at": "q = (0, 1/15, 1/7)", "equivalent_wavevectors": 4, "frequency_cm-1": 27, "speed_km_per_s": 3.2, "lifetime_ps": 14, "percent_of_heat": 1.3}, {"branch": 3, "at": "q = (1/5, 1/15, −1/7)", "equivalent_wavevectors": 4, "frequency_cm-1": 24, "speed_km_per_s": 3.1, "lifetime_ps": 15, "percent_of_heat": 1.3}], "heat_capacity_weighted_anharmonic_linewidth_percent_of_frequency": 3.4, "cubic_forces_at_classical_thermal_displacements_percent_of_harmonic": 20, "four_phonon_percent_of_heat_carrying_phonons_scattering": 13, "tunnelling_percent_of_conductivity": 13}, "ground_state": {"method": "r²SCAN", "program": "dft", "energy_above_hull_meV_per_atom": 0, "magnetic_order": "none"}, "notes_on_the_results": {"notes": ["The direction of the lowest principal value lies 22° from c.", "The conductivity would be 18% higher without four-phonon scattering, and 2% lower in the relaxation-time approximation.", "Our own correction for the longest sound waves, which phono3py's mesh samples poorly, gives 8% of the conductivity.", "Tunnelling isn't calculated again for the mean values without four-phonon scattering, with one isotope of each element and in grains, but is held at 0.18 W/(m K).", "By the fitted force constants, the lowest optical mode at Γ is 53 cm⁻¹, moving the atoms mostly along b, with 79% of its kinetic energy on Bi and 14% on Se (14% on Se2); and the lowest mode of the waves that double the cell, at the zone-boundary point q = (1, 0, 0), is 24 cm⁻¹, with 51% of its kinetic energy on Se (35% on Se2 and 16% on Se1) and 45% on Bi. Under 40 cm⁻¹ the fit can be off by tens of cm⁻¹, and can hide a weak instability.", "A separate calculation of its harmonic spectrum, by frozen waves, found no imaginary mode at its own wavevectors.", "The remaining notes are on the crystal's structure and ground state.", "The crystal's relaxation began in space group P2_1/c with 18 atoms in the primitive cell, and ended within 0.03 Å of the higher symmetry of space group C2/m."]}, "run_times": {"this_property": ["Drawing of randomly displaced supercells: 2 s on 4 vCPUs (Intel Xeon).", "r²SCAN single point, 66 runs: from 11 s (45 atoms, 6 k-points) to 40 s (45 atoms, 24 k-points) on 16 vCPUs (AMD EPYC), summing to 19 min.", "r²SCAN single point, 96 runs: from 19 s (27 atoms, 2×2×2 k-mesh) to 57 s (36 atoms, 2×2×2 k-mesh) on 4 vCPUs (AMD EPYC), summing to 53 min.", "r²SCAN DFPT permittivity and Born charges with their ground state (9 atoms, 81 k-points, 375-point k-mesh for the density and further k-points of its own for the field's response): 2.3 min on 16 vCPUs (AMD EPYC).", "phono3py and FourPhonon, phonon Boltzmann transport with three-phonon scattering and randomly sampled four-phonon processes, after a fit of force constants to given forces (9 atoms, 1,050 three-phonon q-points): 4.2 min on 16 vCPUs (Intel Xeon).", "Together these used 10 vCPU-hours."]}}